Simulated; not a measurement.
{"formula": "Cs3CaZn2F9", "space_group": "P-3m1", "property": "spin–orbit splittings at the band edges", "method": {"name": "r²SCAN with spin–orbit coupling", "program": "dft", "known_error": "In our tests on 11 semiconductors with no atom heavier than tellurium, r²SCAN's split-off energies were typically 5% under the measured ones (in Carrier and Wei, arXiv:cond-mat/0403409), while its gaps are usually too narrow, and its spin splittings have had only one test against measurement (Sakano et al., arXiv:1205.3005)."}, "notes": ["The bands, and so the gap, were made self-consistent with spin–orbit coupling, with no atom moved.", "The crystal has an inversion, which with time reversal keeps every level twofold, so no band's spins are split.", "The remaining notes are on the crystal's structure and ground state.", "The gap of a halide in r²SCAN is typically 25 to 35% too narrow, by our tests."], "values": {"r²SCAN_gap_without_the_coupling_eV": 5.82, "r²SCAN_gap_with_the_coupling_eV": 5.81, "valence_top_at": "K", "conduction_bottom_at": "Γ", "valence_spin_splitting_meV": 0, "valence_spin_splitting_coefficient_α_eV_Å": 0, "conduction_spin_splitting_meV": 0, "conduction_spin_splitting_coefficient_α_eV_Å": 0}, "structure": {"cell": {"a": 6.092, "c": 7.47}, "sites": [["Cs", "1a", 0, 0, 0], ["Cs", "2d", "1/3", "2/3", 0.3292], ["Ca", "1b", 0, 0, 0.5], ["Zn", "2d", "1/3", "2/3", 0.8404], ["F", "3e", 0.5, 0, 0], ["F", "6i", 0.1754, 0.8246, 0.6786]], "relaxed_in": "r²SCAN", "starting_structure": "a calculated one from the Alexandria database"}, "ground_state": {"method": "r²SCAN", "program": "dft", "energy_above_hull_meV_per_atom": 27, "magnetic_order": "none"}, "notes_on_the_results": {"notes": ["Without the coupling, neither edge is a threefold level that lies clear of the other bands, so no split-off energy is given."]}, "run_times": {"this_property": ["r²SCAN+SOC single point with band energies (15 atoms, 36 k-points, with a search for the band edges over many further k-points): 18 s on 16 vCPUs (Intel Xeon)."]}}